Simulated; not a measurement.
{"formula": "Li2CaTa2O7", "space_group": "Cmcm", "property": "orbital make-up of the electronic states", "method": {"name": "r²SCAN, with Löwdin's projections of the states", "program": "our DFT code", "known_error": "In our tests on 61 crystals, our DFT code and VASP agreed within 0.05 eV on a centre and 1 point on a share nine times in ten, but another choice of orbitals often changes a share by 10 to 60% of itself, and typically moves a centre by 0.1 eV, or by 0.3 for an early metal's d and 0.7 for a metal's p."}, "notes": ["Our DFT code projects the states on free atoms' orbitals, made orthogonal by Löwdin's method, and our own script averages over energy, so counts and shares are approximate.", "A shell's centre is the mean energy of the middle 80% of its filled states, over all its element's atoms, and its marks are the means around their 10% and 90% points. Its count includes its share of the bonds, so a formally empty shell has one too.", "What a shell has below the lowest energy that is counted, as in the 2s bands of N, O and F, is left out, so its count can be short.", "Energies are from the valence-band top, and states are counted down to −12 eV. A shell may have gaps between its marks, so its centre is a mean and needn't be a level. Weight in a distant band can pull a mark far out, and the centre too.", "The shares of the highest filled and the lowest empty state are means over any states that are degenerate with them. Those within 0.3 eV can differ, since a flatter band nearby can outweigh that state.", "The rest of the states lies in shells that aren't named, such as most elements' outer s, or in no orbital, as between the atoms. Most metals' empty p shells aren't projected on, so their neighbours' counts and shares take in part of that weight.", "The empty d shell of Ca is projected on for the shares, and not for the counts.", "The d shell of Ca is wide enough to take in part of the neighbours' states, so its weight in the filled states can be too high.", "These states are calculated without spin–orbit coupling, which would split Ta 5d.", "The remaining notes are on the crystal's structure and ground state.", "A real form can lie above another if it is made at high pressure or temperature. DFT can also misrank two forms, as r²SCAN puts rutile above anatase, and hcp Co above bcc.", "In a wide-gap oxide of Ti, V, Nb, Ta, Mo or W, the gap in r²SCAN is typically 0 to 15% below the measured edge of absorption, by our tests."], "caution": "The crystal's structure or ground state is in some doubt; see the notes after the results.", "structure": {"cell": {"a": 18.077, "b": 5.511, "c": 5.529}, "sites": [["Li", "8e", 0.237, 0, 0], ["Ca", "4c", 0, 0.2499, 0.25], ["Ta", "8g", 0.1127, 0.7461, 0.25], ["O", "4c", 0, 0.8312, 0.25], ["O", "8e", 0.1198, 0, 0], ["O", "8e", 0.4158, 0, 0], ["O", "8g", 0.2147, 0.6961, 0.25]], "relaxed_in": "r²SCAN", "starting_structure": "a calculated one from the Materials Project"}, "values": {"filled_shells": {"Ta 5d": {"electrons_per_atom": 2.4, "centre_eV": -3.58, "lower_mark_eV": -5.0, "upper_mark_eV": -1.8}, "O 2p": {"electrons_per_atom": 5.0, "centre_eV": -2.06, "lower_mark_eV": -4.4, "upper_mark_eV": -0.4}}, "shares_within_0.3_eV_of_the_valence_band_top_percent": {"O 2p": 97, "Ca 3d": 1, "Ta 5d": 1, "the rest": 2}, "shares_within_0.3_eV_of_the_conduction_band_bottom_percent": {"Ta 5d": 93, "O 2p": 4, "Ca 3d": 2, "the rest": 1}, "shares_of_the_highest_filled_state_percent": {"O 2p": 97, "Ca 3d": 1, "the rest": 1}, "shares_of_the_lowest_empty_state_percent": {"Ta 5d": 95, "Ca 3d": 3, "O 2p": 2, "the rest": 1}}, "ground_state": {"method": "r²SCAN", "program": "our DFT code", "energy_above_hull_meV_per_atom": 6, "magnetic_order": "none"}, "notes_on_the_results": {"notes": ["The remaining notes are on the crystal's structure and ground state.", "The crystal lies 6 meV per atom above another structure of this formula, one from the Materials Project in space group Pnma."]}, "run_times": {"this_property": ["Our DFT code, r²SCAN single point with density of states, 2 runs (24 atoms, 5×5×5 k-mesh, 1,210-point k-mesh for the density of states): 42 to 76 s each on 16 vCPUs (AMD EPYC).", "Of these, the runs added for the analysis of the shells (methods run: r²SCAN) used 20 vCPU-minutes.", "Of these, the runs added for the analysis of the band edges (methods run: r²SCAN) used 11 vCPU-minutes.", "A calculation may also rest on runs that weren't added for it."]}}